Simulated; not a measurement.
{"formula": "YCuOS", "space_group": "Pmmn", "property": "band gap under pressure", "method": {"name": "r²SCAN, from cells of slightly less and more volume with the shape and atoms relaxed, at 0 K", "program": "dft", "known_error": "In our tests of r²SCAN on nine mostly stiff crystals without moments, the gap's dE/d ln V was on average 1.0 eV from the measured one and its dE/dP 7 meV per GPa, though a soft crystal's error per GPa can be many times that."}, "notes": ["The remaining notes are on the crystal's structure and ground state.", "r²SCAN puts Cu's and Ag's filled d levels too high, so such a compound's gap is typically 0.6 to 1.1 eV too narrow, and can close."], "caution": "The crystal's structure or ground state is in some doubt; see the notes after the results.", "structure": {"origin_choice": 2, "cell": {"a": 3.808, "b": 4.079, "c": 8.82}, "sites": [["Y", "2a", 0.25, 0.25, 0.1214], ["Cu", "2a", 0.25, 0.25, 0.5133], ["O", "2b", 0.25, 0.75, 0.0264], ["S", "2b", 0.25, 0.75, 0.6502]], "relaxed_in": "r²SCAN", "starting_structure": "a calculated one from the Alexandria database"}, "values": {"gap_slope_with_pressure_meV_per_GPa": 36.2, "gap_slope_with_log_volume_eV": -3.76, "least_direct_gap_slope_with_log_volume_eV": -3.76, "hydrostatic_bulk_modulus_GPa": 104}, "ground_state": {"method": "r²SCAN", "program": "dft", "energy_above_hull_meV_per_atom": 71, "band_gap_eV": 1.66, "magnetic_order": "none"}, "notes_on_the_results": {"notes": ["With 2% less and more volume (steps of 0.02 in ln V), and the shape and atoms relaxed, the pressure changes by +2.17 and −1.99 GPa, which is a bulk modulus of 104 GPa. Each 1% of volume changes a by 0.29%, b by 0.30% and c by 0.41%.", "The r²SCAN gap changes by +75 meV when squeezed and by −76 meV when stretched, so dE/d ln V is −3.76 eV and dE/dP is 36.2 meV per GPa.", "The gap stays direct, so the least direct gap has nearly the same slope.", "The remaining notes are on the crystal's structure and ground state.", "Another structure of this formula, one built by analogy with a form of LaCuOS, in space group P4/nmm, lies 35 meV per atom below the crystal."]}, "run_times": {"this_property": ["r²SCAN relaxation in a fixed cell, 6 runs (8 atoms, 252 k-points): from 5 s (2 steps) to 16 s (5 steps) on 16 vCPUs, summing to 49 s.", "r²SCAN single point with band energies, 3 runs (8 atoms, 64 k-points, bands at 56 k-points): 10 to 11 s each on 4 vCPUs (Intel Xeon), summing to 32 s.", "Together these used 15 vCPU-minutes."]}}